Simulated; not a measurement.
{"formula": "CsBeMnS3", "space_group": "Cmcm", "property": "band gap", "method": {"name": "HSE06, without phonons or spin–orbit coupling", "program": "dft", "known_error": "In our tests on 44 magnetic insulators of 3d metals, HSE06 missed the measured gap, mostly an edge of absorption, by 0.7 eV on average, and was usually too wide."}, "notes": ["Whether the gap is direct is judged in the zone of the magnetic cell, which is twice as large as the crystal's primitive cell and folds its bands.", "HSE06 can hold up moments and open a false gap in a compound that is really a metal, as many with one d electron or a mixed valence are.", "The remaining notes are on the crystal's structure and ground state.", "r²SCAN can choose the wrong magnetic order, or give one to a crystal that really has none."], "structure": {"cell": {"a": 3.558, "b": 15.195, "c": 10.058}, "sites": [["Cs", "4c", 0, 0.2581, 0.25], ["Be", "4c", 0, 0.5242, 0.25], ["Mn", "4a", 0, 0, 0], ["S", "4c", 0, 0.948, 0.25], ["S", "8f", 0, 0.4034, 0.5672]], "relaxed_in": "r²SCAN", "starting_structure": "a calculated one from the Open Quantum Materials Database"}, "values": {"band_gap_eV": 1.17, "gap_type": "indirect, but nearly direct", "least_direct_gap_eV": 1.19}, "ground_state": {"method": "r²SCAN", "program": "dft", "energy_above_hull_meV_per_atom": 40, "band_gap_eV": 0.41, "magnetic_order": "antiferromagnetic"}, "run_times": {"this_property": ["HSE06 single point with band energies (24 atoms, 12 k-points, bands at 8 k-points, spin-polarised): 1.7 min on 16 vCPUs (Intel Xeon)."]}}